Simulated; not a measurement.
{"formula": "ScCoNi2C", "space_group": "P4/mmm", "property": "electric field gradients and quadrupole couplings", "method": {"name": "r²SCAN", "program": "our DFT code", "known_error": "In our tests on 74 crystals, none a known magnet or with a U, 83 quadrupole couplings lay typically 10% from the measured ones, but small ones can be far off, and in four salts with nearly degenerate d orbitals Fe's Mössbauer splittings were mostly 1.6 to 3 times too large."}, "notes": ["The gradients are for atoms at rest. Vzz is the tensor's principal value of largest size. A coupling is the size of eQVzz/h, for the isotope's tabulated quadrupole moment Q (Stone, IAEA, INDC(NDS)-0833, 2021).", "The gradient at Ni is less sure than the known error says. In our repeats of gradients over 0.3 × 10²¹ V/m² that passed our other checks, our DFT code's and VASP's sizes differed by over a quarter at 17 of 48 sites of Ni and 12 of 44 of Ir, against 4% of all others.", "The gradients are those of the magnetic state, whose order, uneven filling of the orbitals or slight distortion can give a site a gradient or an asymmetry that the structure's symmetry forbids. Where it makes a site's atoms differ, the largest is given. An NQR line leaves out the hyperfine field of that order, which would split it.", "The remaining notes are on the crystal's structure and ground state.", "r²SCAN puts the magnetic metals Cr, Fe and Co too low in energy beside many of their compounds, so one that has been made can seem unstable, most of all where that element is among its competing phases.", "r²SCAN can give a metal moments that are too large, or that the real one lacks, and can choose the wrong order."], "caution": "Some of these results are doubtful; see the notes after them.", "structure": {"cell": {"a": 3.853, "c": 3.819}, "sites": [["Sc", "1a", 0, 0, 0], ["Co", "1c", 0.5, 0.5, 0], ["Ni", "2e", 0, 0.5, 0.5], ["C", "1d", 0.5, 0.5, 0.5]], "relaxed_in": "r²SCAN", "starting_structure": "a calculated one from the Alexandria database"}, "values": {"sites": {"Sc": {"Vzz_1e21_V_per_m2": 0.64, "asymmetry": 0.0, "Vzz_axis": "along c", "isotope": "45Sc", "quadrupole_coupling_size_MHz": 3.38, "highest_NQR_line_MHz": 0.725}, "Co": {"Vzz_1e21_V_per_m2": -1.73, "asymmetry": 0.0, "isotope": "59Co", "quadrupole_coupling_size_MHz": 17.6, "highest_NQR_line_MHz": 3.76}, "Ni": {"Vzz_1e21_V_per_m2": 2.63, "asymmetry": 0.09, "isotope": "61Ni", "quadrupole_coupling_size_MHz": 10.3, "highest_NQR_line_MHz": 5.17}, "C": {"Vzz_1e21_V_per_m2": -0.3, "asymmetry": 0.0}}}, "ground_state": {"method": "r²SCAN", "program": "our DFT code", "energy_above_hull_meV_per_atom": 83, "magnetic_order": "ferromagnetic"}, "notes_on_the_results": {"notes": ["At Co, Ni and C, a coarser mesh of k-points may change the gradient by up to a quarter, or by 0.04 × 10²¹ V/m² where it is small."]}, "run_times": {"this_property": ["Our DFT code, r²SCAN single point with electric field gradients (5 atoms, 6,750 k-points, spin-polarised): 38 s on 16 vCPUs (AMD EPYC).", "Our DFT code, r²SCAN single point with electric field gradients (5 atoms, 3,168 k-points, spin-polarised): 2.0 min on 4 vCPUs (Intel Xeon).", "Together these used 18 vCPU-minutes."]}}